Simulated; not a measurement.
{"material": "amorphous Si₆₅B₁₇Al₁₀Li₈ oxide", "family": "silicate glasses and oxynitrides", "design": {"base": "Si", "second": "B", "second_percent": 17, "third": "Al", "third_percent": 10, "fourth": "Li", "fourth_percent": 8, "nitrogen": 0}, "nominal_atomic_percent": {"Al": 3.64, "B": 6.19, "Li": 2.91, "O": 63.57, "Si": 23.68}, "method": "One cell of this glass, which learned potentials quenched from the melt and DFT then relaxed. One cell's values scatter about the glass's. Springs kept the hot anions from pairing. So fast a quench leaves more disorder than a real glass has, and the composition may really crystallise or unmix. VASP then calculated the cells in r²SCAN+rVV10 at one k-point, without spin. A cell counts as relaxed if no force is over 0.15 eV/Å. A learned potential proposes how the ions follow a strain or a field, and directions in which it slides are pinned. That can leave one cell's modulus a fifth too high. The moduli are Voigt's averages, an upper bound. Neighbours are counted within 1.32 times the cation's usual distance to its three nearest anions, and their means are over the cations. The mean bond length averages each kind of bond's median. The formation energy is from the elements' crystals and molecules, whose runs had their own cutoff and k-meshes, with no correction. The electrons' responses are plain r²SCAN's. The spectrum is of independent electrons on a finer mesh, with the empty bands raised by HSE06's shift. Tauc's line is fitted where α is 30,000 to 200,000 per cm, and no gap is given where it ends well below the cells' lowest transitions. The index is at 633 nm, from ε∞ in a finite field, with that spectrum's dispersion.", "check_against_measurements": {"summary": "Against measurements on dense films and bulk glasses of oxides and oxynitrides, this method's mean error, and its root-mean-square error in a change, were: density 1% low and 5% (45 cases); Young's modulus 18% low and 21% (29 cases); index 1% high and 3% (34 cases); dielectric constant κ 3% low and 37% (76 cases); Tauc gap 13% low and 23% (31 cases, and 1 with no value). Over amorphous materials of all sorts, they were 1% high and 2% for 50 bond lengths, and 1% high and 13% for 53 coordination numbers. No formation energy or thermal conductivity was compared.", "properties": {"density": {"bar": "met", "least_change_taken_as_resolved": "12%"}, "Young's modulus": {"bar": "missed, with an error in a change of 21% (23% among films), against a bar of 11% and 64% for predicting no change", "least_change_taken_as_resolved": "26%"}, "refractive index": {"bar": "missed, with an error in a change of 4.1% among films, against a bar of 3.5% and 19% for predicting no change", "least_change_taken_as_resolved": "7%"}, "dielectric constant κ": {"bar": "missed, with an error in a change of 37% (45% among films), against a bar of 15% and 90% for predicting no change", "least_change_taken_as_resolved": "57%"}, "Tauc gap": {"bar": "missed, with an error in a change of 23%, against a bar of 9% and 39% for predicting no change", "least_change_taken_as_resolved": "26%"}, "mean bond length": {"bar": "missed, with an error in a change of 2.7% among films, against a bar of 2% and 22% for predicting no change", "least_change_taken_as_resolved": "4%"}, "mean coordination number": {"bar": "missed, with an error in a change of 13% (15% among films), against a bar of 10% and 69% for predicting no change", "least_change_taken_as_resolved": "17%"}}}, "atoms_in_the_cell": {"Al": 3, "B": 6, "Li": 3, "O": 63, "Si": 24}, "density_g_per_cm3": 2.285, "youngs_modulus_gpa": 76.222, "mean_coordination": 3.833, "mean_bond_length_angstrom": 1.637, "formation_energy_ev_per_atom": -2.888, "static_dielectric_constant": 4.262, "refractive_index": 1.497, "tauc_gap_ev": 7.337, "bulk_modulus_gpa": 47.254, "shear_modulus_gpa": 30.955, "electronic_dielectric_constant": 2.215, "hse06_gap_between_levels_at_gamma_ev": 5.829, "failures": [], "structure_from_the_learned_potential": {"cubic_cell_side_angstrom": 11.042, "positions_angstrom": {"Al": [[4.474, 7.151, 0.109], [10.492, 6.202, 4.975], [6.641, 0.988, 8.796]], "B": [[6.067, 1.209, 2.323], [9.148, 0.573, 10.312], [1.988, 10.526, 9.786], [0.858, 10.45, 6.17], [0.361, 7.717, 2.701], [6.575, 8.277, 1.627]], "Li": [[3.667, 4.101, 9.129], [3.525, 1.155, 8.954], [10.652, 9.385, 0.45]], "O": [[8.842, 6.581, 5.558], [3.206, 8.031, 10.528], [5.267, 5.269, 3.945], [8.006, 1.086, 9.837], [5.247, 1.029, 9.849], [1.564, 7.408, 2.048], [4.344, 8.879, 7.041], [0.955, 6.706, 10.088], [9.923, 7.777, 0.295], [1.175, 9.487, 10.15], [3.48, 7.677, 4.881], [11.017, 10.332, 5.127], [1.032, 6.709, 5.712], [10.721, 4.478, 4.924], [7.517, 6.969, 7.798], [6.204, 5.083, 1.458], [2.86, 10.428, 8.7], [7.978, 3.177, 5.691], [1.483, 2.565, 4.181], [6.103, 4.87, 6.492], [7.31, 0.918, 1.868], [0.876, 2.929, 0.055], [10.424, 5.104, 0.351], [2.521, 1.831, 1.825], [9.684, 6.195, 9.131], [7.42, 9.333, 1.779], [5.195, 1.808, 1.454], [8.114, 0.525, 5.628], [2.06, 9.806, 6.171], [2.437, 5.567, 3.782], [8.064, 4.363, 8.103], [10.856, 3.522, 2.417], [4.617, 0.763, 6.102], [1.88, 4.877, 1.336], [2.085, 8.034, 8.147], [7.912, 8.981, 6.013], [3.54, 5.459, 6.084], [6.37, 7.407, 2.713], [5.693, 0.946, 3.602], [7.381, 5.707, 10.192], [2.072, 0.651, 10.481], [10.669, 6.832, 3.353], [10.328, 0.711, 9.577], [4.76, 5.625, 10.331], [6.258, 2.412, 7.506], [6.057, 7.379, 5.636], [6.088, 3.387, 10.502], [0.71, 0.439, 2.886], [9.701, 1.884, 7.165], [6.695, 10.715, 7.704], [5.873, 8.067, 0.497], [4.019, 6.438, 1.838], [5.062, 9.705, 4.632], [9.249, 10.898, 0.472], [0.61, 0.162, 7.295], [9.978, 2.039, 4.45], [3.133, 0.454, 3.971], [0.106, 9.067, 2.66], [9.241, 10.679, 3.108], [3.687, 2.633, 7.879], [9.26, 10.359, 7.696], [4.648, 3.174, 5.384], [3.536, 2.754, 10.708]], "Si": [[4.619, 0.214, 4.563], [6.144, 4.964, 10.87], [10.768, 10.375, 3.512], [11.022, 3.232, 4.015], [10.229, 0.57, 7.961], [5.083, 2.199, 10.942], [8.169, 5.857, 8.777], [7.165, 3.742, 6.948], [7.631, 7.403, 6.217], [8.974, 1.895, 5.689], [0.429, 4.148, 1.069], [4.865, 4.781, 5.437], [2.5, 6.394, 5.201], [1.828, 7.981, 9.749], [7.937, 10.385, 6.75], [4.669, 2.254, 6.718], [2.411, 6.067, 2.269], [10.42, 6.525, 10.56], [8.288, 10.679, 1.809], [2.186, 2.034, 0.282], [5.528, 6.036, 2.574], [4.788, 8.388, 5.54], [2.858, 9.286, 7.489], [1.989, 1.334, 3.262]]}}, "structure_relaxed_by_dft": {"cubic_cell_side_angstrom": 11.034, "positions_angstrom": {"Al": [[4.472, 7.141, 0.105], [10.484, 6.198, 4.977], [6.636, 0.976, 8.793]], "B": [[6.067, 1.216, 2.326], [9.149, 0.574, 10.303], [1.994, 10.516, 9.786], [0.867, 10.446, 6.158], [0.356, 7.711, 2.684], [6.57, 8.278, 1.635]], "Li": [[3.635, 4.121, 9.121], [3.502, 1.168, 8.96], [10.662, 9.393, 0.47]], "O": [[8.838, 6.567, 5.553], [3.204, 8.018, 10.513], [5.256, 5.268, 3.947], [8.004, 1.08, 9.826], [5.242, 1.019, 9.846], [1.562, 7.402, 2.028], [4.347, 8.865, 7.033], [0.95, 6.699, 10.091], [9.92, 7.768, 0.328], [1.173, 9.479, 10.146], [3.481, 7.663, 4.869], [11.015, 10.318, 5.119], [1.026, 6.712, 5.714], [10.719, 4.477, 4.933], [7.518, 6.967, 7.787], [6.195, 5.085, 1.459], [2.861, 10.423, 8.694], [7.957, 3.179, 5.678], [1.488, 2.559, 4.202], [6.087, 4.865, 6.5], [7.31, 0.925, 1.861], [0.87, 2.92, 0.051], [10.412, 5.096, 0.358], [2.519, 1.849, 1.833], [9.677, 6.203, 9.133], [7.417, 9.333, 1.777], [5.19, 1.808, 1.454], [8.106, 0.524, 5.617], [2.071, 9.801, 6.163], [2.423, 5.565, 3.776], [8.065, 4.363, 8.092], [10.864, 3.516, 2.423], [4.619, 0.757, 6.101], [1.883, 4.87, 1.324], [2.075, 8.034, 8.137], [7.907, 8.973, 5.995], [3.527, 5.453, 6.083], [6.357, 7.413, 2.728], [5.699, 0.948, 3.606], [7.373, 5.703, 10.179], [2.08, 0.648, 10.483], [10.676, 6.825, 3.359], [10.331, 0.71, 9.564], [4.752, 5.613, 10.321], [6.252, 2.405, 7.507], [6.054, 7.366, 5.628], [6.093, 3.379, 10.496], [0.715, 0.441, 2.883], [9.68, 1.891, 7.159], [6.694, 10.701, 7.697], [5.867, 8.052, 0.505], [4.013, 6.432, 1.835], [5.055, 9.693, 4.621], [9.251, 10.893, 0.473], [0.618, 0.182, 7.275], [9.971, 2.04, 4.447], [3.138, 0.45, 3.965], [0.098, 9.063, 2.644], [9.237, 10.68, 3.108], [3.679, 2.638, 7.874], [9.266, 10.353, 7.672], [4.643, 3.166, 5.377], [3.533, 2.755, 10.699]], "Si": [[4.624, 0.212, 4.562], [6.141, 4.957, 10.863], [10.764, 10.368, 3.507], [11.022, 3.231, 4.024], [10.229, 0.577, 7.946], [5.08, 2.196, 10.934], [8.166, 5.856, 8.769], [7.155, 3.738, 6.946], [7.626, 7.395, 6.203], [8.957, 1.899, 5.679], [0.431, 4.139, 1.066], [4.854, 4.775, 5.438], [2.49, 6.39, 5.198], [1.82, 7.971, 9.742], [7.932, 10.375, 6.737], [4.664, 2.248, 6.717], [2.409, 6.062, 2.261], [10.408, 6.52, 10.567], [8.285, 10.677, 1.808], [2.184, 2.034, 0.287], [5.521, 6.038, 2.578], [4.788, 8.376, 5.53], [2.864, 9.281, 7.483], [1.994, 1.336, 3.267]]}}, "run_times": ["melt and quench on the learned potential PET-MAD-S 1.6 (with VASP's single points, to correct its pressure), 6 runs (97 to 104 atoms): 7,291 to 8,956 s each on 4 vCPUs (AMD EPYC).", "r²SCAN+rVV10 relaxation in VASP, 6 runs (97 to 104 atoms): 256 to 687 s each on 16 vCPUs (AMD EPYC, Intel Xeon).", "r²SCAN response to a field in VASP, 4 runs (99 to 104 atoms): 1,018 to 2,425 s each on 16 vCPUs (AMD EPYC, Intel Xeon).", "r²SCAN+rVV10 force constants in VASP, 4 runs (99 to 104 atoms): 463 to 739 s each on 16 vCPUs (AMD EPYC).", "r²SCAN+rVV10 elastic constants in VASP, 6 runs (97 to 104 atoms): 584 to 1,148 s each on 16 vCPUs (AMD EPYC, Intel Xeon).", "HSE06 levels in VASP, 4 runs (99 to 104 atoms): 112 to 179 s each on 16 vCPUs (AMD EPYC, Intel Xeon).", "r²SCAN optical spectrum in VASP, 4 runs (99 to 104 atoms): 391 to 591 s each on 16 vCPUs (AMD EPYC, Intel Xeon).", "r²SCAN response to a field in VASP (again, by damped steps, as the Born charges had missed their sum rule), 2 runs (99 to 104 atoms): 2,072 to 2,526 s each on 16 vCPUs (AMD EPYC)."]}